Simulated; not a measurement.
{"formula": "TlCu2TaS4", "space_group": "Ama2", "property": "phonon spectrum", "method": {"name": "harmonic phonons by finite displacements in r²SCAN", "program": "Our DFT code for the forces and phonopy 4.13 for the interpolation, with our own scripts for the force constants and sums", "known_error": "In our tests of r²SCAN, 11 of 136 crystals with a measured structure had an imaginary mode, and in 7 crystals whose lowest mode was at 20i to 73i cm⁻¹, VASP's lay within 9 cm⁻¹ of it."}, "notes": ["The force constants are from frozen waves at 6 distinct wavevectors, on a superlattice that is at least 11 Å across.", "The LO–TO splitting is from Born charges and ε∞ found by perturbation theory in our DFT code with r²SCAN.", "The optical frequencies at Γ are without the shift of the longitudinal modes.", "The zone's boundary is listed only where a wave doubles the cell.", "The dispersion's lines are in the reciprocal axes of the conventional cell, and run from Γ up to the wave that doubles the primitive cell. A point with * is interpolated, which is least sure for the lowest branches, and can make a real mode imaginary. At ζ = 0 the longitudinal modes have their shift for that direction.", "A negative frequency is an imaginary one.", "Wavevectors q are in the reciprocal axes of the conventional cell. After ≡ comes the shortest equivalent one.", "The vibrations are calculated without spin–orbit coupling, which can shift them with such heavy atoms.", "The remaining notes are on the crystal's structure and ground state.", "r²SCAN puts Cu's and Ag's filled d levels too high, so such a compound's gap is typically 0.6 to 1.1 eV too narrow, and can close.", "With spin–orbit coupling a gap in r²SCAN is usually too narrow, so it needn't be nearer the real one than the gap without."], "caution": "Some of these results are doubtful; see the notes after them.", "structure": {"cell": {"a": 7.418, "b": 18.394, "c": 5.521}, "sites": [["Tl", "4b", 0.25, 0.1815, 0], ["Cu", "4a", 0, 0, 0.2265], ["Cu", "4b", 0.25, 0.394, 0.2084], ["Ta", "4b", 0.25, 0.3885, 0.7079], ["S", "4b", 0.25, 0.2909, 0.4539], ["S", "4b", 0.25, 0.493, 0.4715], ["S", "8c", 0, 0.106, 0.4525]], "relaxed_in": "r²SCAN", "starting_structure": "a measured one from the Crystallography Open Database"}, "values": {"has_imaginary_modes": true, "most_imaginary_frequency_cm-1": -25, "most_imaginary_at": "q = (0, 0, 1) ≡ (0, 1, 0)", "highest_frequency_cm-1": 436, "optical_frequencies_at_gamma_cm-1": [-19, -7, 22, 23, 31, 37, 46, 49, 54, 77, 84, 89, 89, 90, 97, 114, 120, 123, 124, 161, 175, 183, 184, 192, 192, 209, 210, 217, 221, 235, 243, 255, 257, 264, 270, 282, 282, 398, 398, 412, 412, 416, 422, 428, 432], "highest_longitudinal_frequency_at_gamma_cm-1": 435, "frequencies_at_zone_boundary_cm-1": {"q = (0, 0, 1) ≡ (0, 1, 0)": [-25, -13, 11, 15, 17, 24, 31, 37, 40, 43, 51, 52, 77, 84, 88, 89, 92, 97, 114, 120, 123, 125, 161, 174, 184, 184, 192, 192, 206, 214, 219, 220, 235, 243, 255, 257, 264, 270, 282, 282, 399, 403, 411, 414, 416, 424, 432, 436], "q = (0, 1/2, 1/2)": [-16, -16, 24, 28, 30, 31, 38, 40, 49, 53, 55, 68, 68, 74, 90, 94, 106, 107, 119, 130, 133, 135, 155, 161, 162, 179, 193, 193, 208, 209, 222, 222, 233, 241, 257, 261, 268, 274, 277, 282, 398, 402, 411, 414, 423, 424, 429, 431], "q = (1/2, 1/2, 1/2)": [15, 15, 24, 25, 28, 29, 32, 38, 58, 60, 66, 69, 79, 80, 85, 87, 105, 106, 129, 130, 132, 132, 156, 157, 172, 172, 196, 196, 208, 208, 221, 221, 240, 240, 264, 264, 270, 270, 274, 274, 399, 399, 415, 417, 421, 421, 428, 429], "q = (1/2, 0, 0)": [15, 15, 25, 25, 28, 28, 34, 34, 39, 39, 70, 70, 75, 75, 85, 85, 93, 93, 120, 120, 124, 124, 169, 169, 183, 183, 195, 195, 208, 208, 219, 219, 241, 241, 259, 259, 267, 267, 277, 277, 397, 397, 414, 414, 424, 424, 429, 429], "q = (1/2, 0, 1) ≡ (1/2, 1, 0)": [18, 18, 19, 19, 23, 23, 35, 35, 42, 42, 72, 72, 75, 75, 84, 84, 96, 96, 120, 120, 124, 124, 168, 168, 183, 183, 195, 195, 210, 210, 219, 219, 241, 241, 259, 259, 267, 267, 277, 277, 398, 398, 412, 412, 421, 421, 432, 432]}, "dispersion_cm-1": {"(ζ, 0, 0)": {"ζ = 0": [-7, 0, 0, 0, 22, 23, 31, 37, 37, 47, 49, 54, 77, 84, 89, 89, 90, 97, 114, 120, 123, 124, 161, 175, 183, 184, 193, 193, 209, 210, 217, 221, 235, 243, 255, 258, 264, 270, 282, 282, 398, 399, 412, 416, 422, 424, 428, 432], "ζ = 1/4*": [11, 12, 16, 21, 22, 28, 31, 34, 37, 48, 55, 62, 76, 83, 86, 88, 91, 95, 117, 120, 123, 124, 164, 173, 183, 184, 194, 194, 209, 209, 218, 220, 238, 242, 256, 261, 263, 270, 279, 280, 398, 398, 413, 415, 423, 424, 428, 431], "ζ = 1/2": [15, 15, 25, 25, 28, 28, 34, 34, 39, 39, 70, 70, 75, 75, 85, 85, 93, 93, 120, 120, 124, 124, 169, 169, 183, 183, 195, 195, 208, 208, 219, 219, 241, 241, 259, 259, 267, 267, 277, 277, 397, 397, 414, 414, 424, 424, 429, 429]}, "(0, ζ, 0)": {"ζ = 0": [-19, -7, 0, 0, 0, 22, 23, 31, 46, 49, 50, 58, 77, 84, 89, 89, 90, 97, 114, 120, 123, 124, 161, 175, 183, 184, 192, 193, 209, 210, 218, 221, 235, 243, 255, 257, 264, 270, 282, 282, 398, 404, 412, 412, 416, 425, 432, 435], "ζ = 1/2*": [-21, -11, 9, 10, 16, 22, 27, 32, 40, 48, 52, 55, 77, 84, 88, 89, 91, 97, 114, 120, 123, 124, 161, 175, 183, 184, 192, 192, 207, 212, 218, 221, 235, 243, 255, 257, 264, 270, 282, 282, 399, 403, 411, 413, 416, 425, 432, 436], "ζ = 1": [-25, -13, 11, 15, 17, 24, 31, 37, 40, 43, 51, 52, 77, 84, 88, 89, 92, 97, 114, 120, 123, 125, 161, 174, 184, 184, 192, 192, 206, 214, 219, 220, 235, 243, 255, 257, 264, 270, 282, 282, 399, 403, 411, 414, 416, 424, 432, 436]}, "(0, 0, ζ)": {"ζ = 0": [-19, -7, 0, 0, 0, 22, 31, 37, 39, 46, 49, 54, 77, 84, 89, 89, 90, 98, 114, 120, 123, 124, 161, 175, 183, 184, 192, 193, 209, 210, 217, 222, 235, 243, 257, 257, 264, 270, 282, 282, 399, 401, 412, 412, 422, 427, 428, 435], "ζ = 1/2*": [-16, -16, 24, 27, 30, 31, 37, 41, 51, 53, 53, 68, 68, 74, 90, 94, 106, 107, 119, 130, 133, 135, 155, 162, 163, 179, 193, 193, 208, 209, 222, 222, 233, 241, 257, 261, 268, 275, 276, 282, 398, 402, 411, 414, 424, 424, 429, 431], "ζ = 1": [-25, -13, 11, 15, 17, 24, 31, 37, 40, 43, 51, 52, 77, 84, 88, 89, 92, 97, 114, 120, 123, 125, 161, 174, 184, 184, 192, 192, 206, 214, 219, 220, 235, 243, 255, 257, 264, 270, 282, 282, 399, 403, 411, 414, 416, 424, 432, 436]}}, "density_of_states": {"bin_width_cm-1": 25, "percent_of_modes": [6, 10, 8, 10, 5, 4, 5, 7, 8, 4, 9, 4, 0, 0, 0, 3, 9, 4], "percent_imaginary": 1.7}, "mean_frequency_cm-1": null, "zero_point_energy_meV_per_atom": null, "vibrational_entropy_J_per_K_mol_atoms": null, "isochoric_heat_capacity_J_per_K_mol_atoms": null}, "ground_state": {"method": "r²SCAN", "program": "our DFT code", "energy_above_hull_meV_per_atom": 0, "magnetic_order": "none"}, "notes_on_the_results": {"notes": ["There are imaginary modes at 3 of the 6 wavevectors that were calculated. The lowest calculated mode is 25i cm⁻¹ at the zone-boundary point q = (0, 0, 1) ≡ (0, 1, 0). It has 42% of its kinetic energy on S, 29% on Tl, 18% on Ta and 11% on Cu, and moves the atoms mostly along a. S moves furthest. So the crystal would probably distort at 0 K, unless zero-point motion prevents it. Heat can make such a structure stable, which harmonic phonons can't show.", "The sums over the modes don't count as values, since they need every mode to be real. With every imaginary mode, which is 1.7% of all, taken as a real one of the same size, the sums over the zone give a mean frequency of 183 cm⁻¹, a zero-point energy of 34.1 meV per atom, and at 298 K an entropy of 38.4 and a heat capacity of 22.8 J/(K·mol of atoms). The lowest gap in the spectrum runs from 107 to 114 cm⁻¹."]}, "run_times": {"this_property": ["Our DFT code, r²SCAN single point (16 atoms, 96 k-points): 38 s on 4 vCPUs (AMD EPYC).", "Our DFT code, r²SCAN single point, 122 runs: from 10 s (16 atoms, 96 k-points) to 56 s (32 atoms, 48 k-points) on 16 vCPUs, summing to 67 min.", "Our DFT code, r²SCAN DFPT permittivity and Born charges with their ground state (16 atoms, 48 k-points, further k-points of its own for the field's response): 61 s on 4 vCPUs (Intel Xeon 6975P-C).", "phonopy, phonon spectrum and thermal properties from given force constants (16 atoms): 8 s on 4 vCPUs (Intel Xeon).", "phonopy, phonon density of states from given force constants (16 atoms): 3 s on 4 vCPUs (Intel Xeon).", "phonopy, phonon dispersion from given force constants (16 atoms): 1 s on 4 vCPUs (Intel Xeon).", "Together these used 18 vCPU-hours."]}}